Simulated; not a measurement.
{"formula": "Ag5Sb", "space_group": "P-62m", "property": "relaxed structure and formation energy", "method": {"name": "r²SCAN", "program": "dft", "known_error": "On alloys and other crystals with few anions or none in our tests, it missed measured formation enthalpies by 0.05 eV per atom and volumes by 1.5% on average. Its competing phases and elements may have used any of our builds. Put on one zero, their energies agreed within 0.13 meV per atom in nine of ten, but about one magnetic run in fifty ended in another state."}, "notes": ["A learned potential took the relaxation's first steps, and DFT finished it. No distortion of lower symmetry was looked for, except any that an order of spins or orbitals brings, so the crystal may be unstable against one.", "The values with spin–orbit coupling rest on a further run, with no atom moved. All the others leave it out.", "The hull is built from a list of measured and predicted phases of these elements, in the same method. Most of those were relaxed by a learned potential and then loosely by DFT, which in a few left the potential's cell as it was.", "In our tests the cohesive energies of 22 transition metals missed by 0.4 eV per atom on average, and a compound carries its elements' errors in proportion.", "The states at the Fermi level are averaged over about 0.1 eV.", "A label such as Ag1 counts that element's sites, in the structure's order.", "The formation energy is relative to fcc Ag and rhombohedral Sb."], "structure": {"cell": {"a": 5.219, "c": 4.74}, "sites": [["Ag", "2c", "1/3", "2/3", 0], ["Ag", "3g", 0.3435, 0, 0.5], ["Sb", "1a", 0, 0, 0]], "relaxed_in": "r²SCAN", "before_relaxation": {"source": "a calculated one from the Alexandria database", "space_group": "P-62m", "cell": {"a": 5.251, "c": 4.829}, "sites": [["Ag", "2c", "1/3", "2/3", 0], ["Ag", "3g", 0.3427, 0, 0.5], ["Sb", "1a", 0, 0, 0]]}}, "values": {"formation_energy_eV_per_atom": 0.044, "energy_above_hull_meV_per_atom": 44, "cohesive_energy_eV_per_atom": 2.77, "band_gap_eV": 0.0, "states_at_fermi_level_per_eV_per_atom": 0.32, "unenhanced_sommerfeld_coefficient_mJ_per_K2_per_mol_of_atoms": 0.77, "density_g_per_cm3": 9.82, "volume_Å3_per_atom": 18.63, "magnetic_order": "none", "formation_energy_with_spin_orbit_eV_per_atom": 0.046, "band_gap_with_spin_orbit_eV": 0.0, "states_at_fermi_level_with_spin_orbit_per_eV_per_atom": 0.32, "dimensions_of_bonding": 3, "is_polar": false, "nearest_neighbours_Å": {"Ag–Ag": 2.92, "Ag–Sb": 2.97}, "neighbours": {"Ag1": "9 Ag (6 at 2.92 and 3 at 3.01 Å) and 3 Sb at 3.01 Å [anticuboctahedron]", "Ag2": "10 Ag (4 at 2.92, 4 at 2.97 and 2 at 3.10 Å) and 2 Sb at 2.97 Å [anticuboctahedron]", "Sb": "12 Ag (6 at 2.97 and 6 at 3.01 Å) [anticuboctahedron]"}, "lowest_mixture_of_other_formulas": [{"formula": "Ag", "share_of_atoms": 0.833}, {"formula": "Sb", "share_of_atoms": 0.167}], "energy_above_that_mixture_meV_per_atom": 44}, "notes_on_the_results": {"notes": ["Another structure of this formula, one from Alexandria in space group Cmmm, lies 6 meV per atom below the crystal. That structure has a formation energy of 0.038 eV per atom and 18.6 Å³ per atom, and is listed with 6 atoms in its primitive cell. On its own mesh of k-points, that structure's gap is zero in r²SCAN.", "No lower state came from starting with parallel or opposed spins."]}, "run_times": {"relaxation_and_ground_state": ["The learned potential PET-MAD, first guess at the structure, which DFT may not use (6 atoms): 19 s on 4 vCPUs (AMD EPYC).", "r²SCAN single point, 8 runs: from 8 s (6 atoms, 392 k-points, light settings) to 25 s (12 atoms, 196 k-points, spin-polarised, light settings) on 4 vCPUs (AMD EPYC), summing to 1.8 min.", "r²SCAN single point, 2 runs (12 atoms, 192 k-points, spin-polarised, light settings): 16 to 20 s each on 16 vCPUs (AMD EPYC).", "r²SCAN relaxation (6 atoms, 392 k-points, 4 steps): 15 s on 4 vCPUs (AMD EPYC).", "r²SCAN relaxation (6 atoms, 1,100 k-points, 8 steps): 17 s on 16 vCPUs (AMD EPYC).", "r²SCAN single point with band energies (6 atoms, 576 k-points, bands at 188 k-points): 22 s on 4 vCPUs (AMD EPYC).", "r²SCAN single point with density of states (6 atoms, 6×6×6 k-mesh, 12×12×12 k-mesh for the density of states): 19 s on 4 vCPUs (AMD EPYC).", "r²SCAN+SOC single point with density of states (6 atoms, 6×6×6 k-mesh, 12×12×12 k-mesh for the density of states): 18 s on 16 vCPUs (AMD EPYC).", "Together these used 31 vCPU-minutes."]}}